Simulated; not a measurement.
{"formula": "C8H8N2OS", "space_group": "P-1", "property": "electric field gradients and quadrupole couplings", "method": {"name": "r²SCAN+rVV10", "program": "dft", "known_error": "In our tests on 74 crystals, 83 quadrupole couplings of various elements lay typically 10% from the measured ones, and within 25% four times in five, though small ones can be far off."}, "notes": ["The gradients are for atoms at rest. Vzz is the tensor's principal value of largest size. A coupling is the size of eQVzz/h, for the isotope's tabulated quadrupole moment Q (Stone, IAEA, INDC(NDS)-0833, 2021). A site's number counts its element's sites in the structure's order.", "Our tests had no ²H, and no ¹⁴N in a molecule. Where water or a CH₃, NH₃ or NH₄ group turns, a measured coupling is an average, and can be far smaller.", "The remaining notes are on the crystal's structure and ground state.", "In a crystal of molecules, the gap in r²SCAN+rVV10 was typically 35 to 45% narrower than by G₀W₀ in our tests."], "caution": "Some of these results are doubtful; see the notes after them.", "values": {"sites": {"C1": {"Vzz_1e21_V_per_m2": 1.69, "asymmetry": 0.27}, "C2": {"Vzz_1e21_V_per_m2": 4.61, "asymmetry": 0.09}, "C3": {"Vzz_1e21_V_per_m2": 2.13, "asymmetry": 0.25}, "C4": {"Vzz_1e21_V_per_m2": -3.33, "asymmetry": 0.47}, "C5": {"Vzz_1e21_V_per_m2": -2.38, "asymmetry": 0.5}, "C6": {"Vzz_1e21_V_per_m2": 1.28, "asymmetry": 0.34}, "C7": {"Vzz_1e21_V_per_m2": -2.53, "asymmetry": 0.11}, "C8": {"Vzz_1e21_V_per_m2": -1.74, "asymmetry": 0.67}, "H1": {"Vzz_1e21_V_per_m2": 2.95, "asymmetry": 0.11, "isotope": "2H", "quadrupole_coupling_size_MHz": 0.204, "highest_NQR_line_MHz": 0.158}, "H2": {"Vzz_1e21_V_per_m2": 2.67, "asymmetry": 0.09, "isotope": "2H", "quadrupole_coupling_size_MHz": 0.184, "highest_NQR_line_MHz": 0.143}, "H3": {"Vzz_1e21_V_per_m2": 2.94, "asymmetry": 0.09, "isotope": "2H", "quadrupole_coupling_size_MHz": 0.203, "highest_NQR_line_MHz": 0.157}, "H4": {"Vzz_1e21_V_per_m2": 2.81, "asymmetry": 0.09, "isotope": "2H", "quadrupole_coupling_size_MHz": 0.194, "highest_NQR_line_MHz": 0.15}, "H5": {"Vzz_1e21_V_per_m2": 2.58, "asymmetry": 0.08, "isotope": "2H", "quadrupole_coupling_size_MHz": 0.178, "highest_NQR_line_MHz": 0.137}, "H6": {"Vzz_1e21_V_per_m2": 3.2, "asymmetry": 0.17, "isotope": "2H", "quadrupole_coupling_size_MHz": 0.221, "highest_NQR_line_MHz": 0.175}, "H7": {"Vzz_1e21_V_per_m2": 2.8, "asymmetry": 0.09, "isotope": "2H", "quadrupole_coupling_size_MHz": 0.193, "highest_NQR_line_MHz": 0.15}, "H8": {"Vzz_1e21_V_per_m2": 2.77, "asymmetry": 0.19, "isotope": "2H", "quadrupole_coupling_size_MHz": 0.192, "highest_NQR_line_MHz": 0.153}, "O": {"Vzz_1e21_V_per_m2": 17.4, "asymmetry": 0.88, "isotope": "17O", "quadrupole_coupling_size_MHz": 10.8, "highest_NQR_line_MHz": 2.9}, "N1": {"Vzz_1e21_V_per_m2": -6.61, "asymmetry": 0.31, "Vzz_axis": "at 89° to the line to its nearest atom, an H", "isotope": "14N", "quadrupole_coupling_size_MHz": 3.27, "highest_NQR_line_MHz": 2.7}, "N2": {"Vzz_1e21_V_per_m2": -6.16, "asymmetry": 0.45, "Vzz_axis": "at 88° to the line to its nearest atom, an H", "isotope": "14N", "quadrupole_coupling_size_MHz": 3.05, "highest_NQR_line_MHz": 2.63}, "S": {"Vzz_1e21_V_per_m2": 21.7, "asymmetry": 0.38, "isotope": "33S", "quadrupole_coupling_size_MHz": 36.5, "highest_NQR_line_MHz": 18.7}}}, "structure": {"cell": {"a": 7.246, "b": 7.636, "c": 8.754, "alpha": 90.73, "beta": 113.96, "gamma": 118.96}, "sites": [["C", "2i", 0.0953, 0.0773, 0.2561], ["C", "2i", 0.1139, 0.7373, 0.1705], ["C", "2i", 0.1122, 0.2621, 0.2995], ["C", "2i", 0.1888, 0.9931, 0.3845], ["C", "2i", 0.2236, 0.3588, 0.4734], ["C", "2i", 0.2959, 0.0862, 0.5602], ["C", "2i", 0.3093, 0.2692, 0.6009], ["C", "2i", 0.3697, 0.5605, 0.7341], ["H", "2i", 0.0012, -0.0044, 0.1211], ["H", "2i", 0.0766, 0.3296, 0.9161], ["H", "2i", 0.0303, 0.3212, 0.1996], ["H", "2i", 0.1548, 0.6177, 0.1712], ["H", "2i", 0.2226, 0.8628, 0.1278], ["H", "2i", 0.2348, 0.6437, 0.5053], ["H", "2i", 0.3586, 0.0145, 0.658], ["H", "2i", 0.4568, 0.3657, 0.8766], ["O", "2i", 0.1741, 0.8109, 0.3451], ["N", "2i", 0.2661, 0.538, 0.5606], ["N", "2i", 0.3973, 0.3973, 0.7582], ["S", "2i", 0.4464, 0.7524, 0.8885]], "relaxed_in": "r²SCAN+rVV10", "starting_structure": "a measured one from the Crystallography Open Database"}, "ground_state": {"method": "r²SCAN+rVV10", "program": "dft", "energy_above_hull_meV_per_atom": 188, "magnetic_order": "none"}, "notes_on_the_results": {"notes": ["By Löwdin's projections, N1's p orbital along the axis of Vzz holds 1.55 electrons, and the two across it 1.24 each on average; N2's p orbital along the axis of Vzz holds 1.55 electrons, and the two across it 1.24 each on average. These counts move charge from anions to cations, so they compare only between sites with like neighbours, and to about 0.03 electron. In our tests such counts followed large changes of a gradient, but not always those of about 10%.", "Where the asymmetry is near 1, Vzz's sign and axis say little."]}, "run_times": {"this_property": ["r²SCAN+rVV10 single point with electric field gradients (40 atoms, 5×5×5 k-mesh): 15 s on 16 vCPUs (AMD EPYC).", "r²SCAN+rVV10 single point (40 atoms, 5×5×5 k-mesh): 25 s on 16 vCPUs (AMD EPYC).", "Together these used 11 vCPU-minutes."]}}